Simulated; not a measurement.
{"formula": "Ca2PdSb", "space_group": "P2_1/m", "property": "Mössbauer parameters", "of": {"nucleus": "121Sb"}, "method": {"name": "r²SCAN+rVV10", "program": "dft", "known_error": "In our tests its isomer shifts missed 16 measured ones by 0.5 mm/s on average, and its quadrupole couplings missed 83 measured ones of various elements, three of them Sb's, by 10% in the median."}, "notes": ["The parameters are for atoms at rest. Velocities are for the γ ray of 37.13 keV. The coupling is eQVzz, for the ground level's tabulated quadrupole moment Q of −543 mb (Stone, IAEA, INDC(NDS)-0833, 2021).", "The hyperfine field rests on the calculated magnetic order, leaves out its orbital and dipolar parts, and isn't given as a value. At Sb in Pd₂MnSb it was 15% too large (Phys. Rev. C 13, OSTI 7362589).", "The isomer shift is against InSb, from the density at the nucleus by a straight line that is fitted to the measured shifts of 16 sites. In our tests that line put InSb itself at +0.47 mm/s, and not at zero. How well it ranks similar crystals hasn't been tested.", "Spin–orbit coupling is left out, which can move the gradients at and beside Sb. In our tests it moved some heavy elements' by next to nothing, and Bi's in Bi₂Se₃ by over half.", "The gradients are those of the magnetic state, whose order, uneven filling of the orbitals or slight distortion can give a site a gradient or an asymmetry that the structure's symmetry forbids."], "caution": "The crystal's structure or ground state is in some doubt; see the notes after the results.", "values": {"sites": {"Sb": {"isomer_shift_mm_per_s": 1.5, "quadrupole_coupling_mm_per_s": 2.34, "Vzz_1e21_V_per_m2": -5.34, "asymmetry": 0.42, "Vzz_axis": "at 90° to its shortest bond (to Pd)", "contact_hyperfine_field_T": null}}}, "structure": {"cell": {"a": 5.947, "b": 4.597, "c": 8.222, "beta": 110.08}, "sites": [["Ca", "2e", 0.1908, 0.25, 0.4206], ["Ca", "2e", 0.7265, 0.25, 0.9342], ["Pd", "2e", 0.1662, 0.25, 0.7862], ["Sb", "2e", 0.6324, 0.25, 0.289]], "relaxed_in": "r²SCAN+rVV10", "starting_structure": "a calculated one from the Alexandria database"}, "ground_state": {"method": "r²SCAN+rVV10", "program": "dft", "energy_above_hull_meV_per_atom": 126, "magnetic_order": "ferromagnetic", "kind_of_order_is_decided_in_this_method": false}, "notes_on_the_results": {"notes": ["At Sb the calculation gives a contact hyperfine field of +3.8 T, counted as positive along the crystal's net spin moment.", "By Löwdin's projections, Sb's valence shell holds 1.56 s and 4.10 p electrons, of which the p orbital along the axis of Vzz holds 1.41 electrons, and the two across it 1.34 each on average. These counts move charge from anions to cations, so they compare only between sites with like neighbours, and to about 0.03 electron. In our tests an imbalance of under 0.2 electron followed the gradient poorly. In a few test crystals an s electron was worth about −19 mm/s of shift, and a p electron +1.", "The remaining notes are on the crystal's structure and ground state.", "The magnetic order is undecided, since no order with opposed spins was tried. DFT often gives a metal weak moments that the real one lacks, so this one's may not be real."]}, "run_times": {"this_property": ["r²SCAN+rVV10 single point with electric field gradients, 2 runs (8 atoms, spin-polarised): 2.2 min (864 k-points) and 3.0 min (1,944 k-points) on 16 vCPUs (Intel Xeon).", "r²SCAN+rVV10 single point (8 atoms, 486 k-points, spin-polarised): 1.7 min on 16 vCPUs (Intel Xeon).", "Together these used 1.8 vCPU-hours."]}}